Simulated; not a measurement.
{"formula": "FeRu4Zn2Ge", "space_group": "P4/mmm", "property": "magnetic ground state among collinear orders", "method": {"name": "r²SCAN", "program": "dft", "known_error": "On metals of V to Ni other than oxides and halides in our tests, it told rightly whether a magnet has a net moment or is an antiferromagnet in 82 of 96, made strong magnets' net moments 14% too large on average, and gave moments to 13 of 22 that have no magnetic order. Its competing phases and elements may have used any of our builds. Put on one zero, their energies agreed within 0.13 meV per atom in nine of ten, but about one magnetic run in fifty ended in another state."}, "notes": ["The moments are spins alone, and a site's is that within a sphere whose radius is about 0.4 of its atom's shortest bond.", "r²SCAN puts the magnetic metals Cr, Fe and Co too low in energy beside many of their compounds, so one that has been made can seem unstable, most of all where that element is among its competing phases.", "Plain r²SCAN's moments in the antiferromagnetic metals that we tested were about right where the measured ones are large, but 1 to 2 μB too high where those are about 2 μB or less. Plain r²SCAN also gives moments, small or large, to many metals that have no magnetic order."], "caution": "Some of these results are doubtful; see the notes after them.", "values": {"magnetic_order": "antiferromagnetic", "kind_of_order_is_decided_in_this_method": true, "net_moment_μB_per_formula_unit": 0.0, "site_moments_μB": {"Fe": [2.96, -2.96], "Ru": [0.2, -0.2, 0.0]}, "list_of_orders": [{"order": "the ground state's order (spins opposed in half of the Fe–Fe pairs at 4.20 Å and all at 5.96 Å)", "energy_meV_per_magnetic_atom": -52}, {"order": "spins opposed in half of the Fe–Fe pairs at 4.20 Å and none at 5.96 Å", "energy_meV_per_magnetic_atom": -40}, {"order": "spins opposed in none of the Fe–Fe pairs at 4.20 Å and all at 5.96 Å", "energy_meV_per_magnetic_atom": -7.4}, {"order": "spins opposed in all of the Fe–Fe pairs at 4.20 Å and none at 5.96 Å", "energy_meV_per_magnetic_atom": -3.9}, {"order": "parallel spins", "energy_meV_per_magnetic_atom": 0}]}, "structure": {"cell": {"a": 4.203, "c": 5.962}, "sites": [["Fe", "1a", 0, 0, 0], ["Ru", "4i", 0, 0.5, 0.2514], ["Zn", "1b", 0, 0, 0.5], ["Zn", "1c", 0.5, 0.5, 0], ["Ge", "1d", 0.5, 0.5, 0.5]], "relaxed_in": "r²SCAN", "starting_structure": "a calculated one from the Open Quantum Materials Database"}, "ground_state": {"method": "r²SCAN", "program": "dft", "energy_above_hull_meV_per_atom": 101}, "notes_on_the_results": {"notes": ["By their coarse meshes of k-points, the list's energies can be several meV off.", "Spins are opposed in half of the Fe–Fe pairs at 4.20 Å and in all at 5.94 Å. The spins form alternating (101) layers, 3.4 Å apart.", "This is the lowest state found from seven collinear starts. The list's distances and energies, per Fe, are from rougher runs with fewer k-points, on the structure relaxed from parallel spins. With the full k-points, and relaxed only where that promised a gain, this state lies 53 meV per Fe below parallel spins. Relaxing this order promised next to no gain, so its structure is the one to which the parallel start relaxed. The list leaves out further states, from +6.9 up."]}}